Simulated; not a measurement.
{"formula": "Cs2UO2Br4", "space_group": "P2_1/c", "property": "orbital make-up of the electronic states", "method": {"name": "r²SCAN+rVV10, with Löwdin's projections of the states", "program": "our DFT code", "known_error": "In our tests on 61 crystals, our DFT code and VASP agreed within 0.05 eV on a centre and 1 point on a share nine times in ten, but another choice of orbitals often changes a share by 10 to 60% of itself, and typically moves a centre by 0.1 eV, or by 0.3 for an early metal's d and 0.7 for a metal's p."}, "notes": ["Our DFT code projects the states on free atoms' orbitals, made orthogonal by Löwdin's method, and our own script averages over energy, so counts and shares are approximate.", "A shell's centre is the mean energy of the middle 80% of its filled states, over all its element's atoms, and its marks are the means around their 10% and 90% points. Its count includes its share of the bonds, so a formally empty shell has one too.", "What a shell has below the lowest energy that is counted, as in the 2s bands of N, O and F, is left out, so its count can be short.", "Energies are from the valence-band top, and states are counted down to −12 eV, or −17 for Cs 5p. A shell may have gaps between its marks, so its centre is a mean and needn't be a level. Weight in a distant band can pull a mark far out, and the centre too.", "In reality the 5f states of U are much changed by spin–orbit coupling and by correlation, which are left out, so their figures are only a rough guide.", "The shares of the highest filled and the lowest empty state are means over any states that are degenerate with them. Those within 0.3 eV can differ, since a flatter band nearby can outweigh that state.", "The rest of the states lies in shells that aren't named, such as most elements' outer s, or in no orbital, as between the atoms. Most metals' empty p shells aren't projected on, so their neighbours' counts and shares take in part of that weight.", "The empty d shell of Cs isn't projected on, so the other atoms' shares take in part of that weight.", "The d shell of U is wide enough to take in part of the neighbours' states, so its weight in the filled states can be too high.", "These states are calculated without spin–orbit coupling, which would split Br 4p and Cs 5p.", "The remaining notes are on the crystal's structure and ground state.", "Where empty 5f levels set the gap, that in r²SCAN+rVV10 can be far narrower than a hybrid functional's, and we haven't tested it against measurement.", "With spin–orbit coupling a gap in r²SCAN+rVV10 is usually too narrow, so it needn't be nearer the real one than the gap without."], "structure": {"cell": {"a": 6.372, "b": 9.68, "c": 9.862, "beta": 104.24}, "sites": [["Cs", "4e", 0.3258, 0.1186, 0.6628], ["U", "2a", 0, 0, 0], ["O", "4e", 0.2134, 0.1002, 0.963], ["Br", "4e", 0.1571, 0.0602, 0.2869], ["Br", "4e", 0.2576, 0.7404, 0.5279]], "relaxed_in": "r²SCAN+rVV10", "starting_structure": "a measured one from the Crystallography Open Database"}, "values": {"filled_shells": {"Cs 5p": {"electrons_per_atom": 6.0, "centre_eV": -6.26, "lower_mark_eV": -6.4, "upper_mark_eV": -6.0}, "U 6d": {"electrons_per_atom": 1.9, "centre_eV": -2.81, "lower_mark_eV": -3.6, "upper_mark_eV": -1.3}, "U 5f": {"electrons_per_atom": 2.8, "centre_eV": -1.88, "lower_mark_eV": -2.8, "upper_mark_eV": -0.5}, "O 2p": {"electrons_per_atom": 4.4, "centre_eV": -3.0, "lower_mark_eV": -4.2, "upper_mark_eV": -1.5}, "Br 4p": {"electrons_per_atom": 5.4, "centre_eV": -0.88, "lower_mark_eV": -1.9, "upper_mark_eV": -0.2}}, "shares_within_0.3_eV_of_the_valence_band_top_percent": {"Br 4p": 90, "O 2p": 4, "U 5f": 3, "the rest": 2}, "shares_within_0.3_eV_of_the_conduction_band_bottom_percent": {"U 5f": 92, "Br 4p": 7, "the rest": 1}, "shares_of_the_highest_filled_state_percent": {"Br 4p": 99, "the rest": 1}, "shares_of_the_lowest_empty_state_percent": {"U 5f": 100}}, "ground_state": {"method": "r²SCAN+rVV10", "program": "our DFT code", "energy_above_hull_meV_per_atom": 0, "magnetic_order": "none"}, "notes_on_the_results": {"notes": ["The highest energy at which Cs 5p holds most of the states is −6.15 eV, and the next band begins 2.60 eV above that."]}, "run_times": {"this_property": ["Our DFT code, r²SCAN+rVV10 single point with density of states (18 atoms, 36 k-points, 324-point k-mesh for the density of states): 56 s on 16 vCPUs (AMD EPYC)."]}}